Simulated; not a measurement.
{"formula": "AlGeTe3", "space_group": "Cmc2_1", "property": "plasma frequency and Fermi velocity", "method": {"name": "r²SCAN+rVV10", "program": "The DFT code and BoltzTraP2 26.3.1", "known_error": "In our tests on 28 metals, its plasma frequencies missed the measured ones by 13% in the median and were mostly too high, most of all in the magnets Fe and FeSn, at 1.7 and 2.6 times the measured."}, "notes": ["BoltzTraP2 interpolated the bands from 342 irreducible k-points. The sums over the Fermi surface are at 300 K, without spin–orbit coupling. The plasma frequency is Drude's, unscreened. All electrons are taken to have one mean free path λ, which isn't calculated. Correlations that make electrons heavier are left out."], "values": {"plasma_frequency_eV": 2.1, "rms_fermi_velocity_1e5_m_per_s": 3.2, "resistivity_times_mean_free_path_1e-16_ohm_m2": 40.1, "lowest_plasma_frequency_eV": 1.48, "highest_plasma_frequency_eV": 2.6, "resistivity_times_mean_free_path_along_best_axis_1e-16_ohm_m2": 26.3, "resistivity_times_mean_free_path_along_worst_axis_1e-16_ohm_m2": 79.3}, "structure": {"cell": {"a": 4.061, "b": 21.45, "c": 6.9}, "sites": [["Al", "4a", 0, 0.1241, 0], ["Ge", "4a", 0, 0.3356, 0.0676], ["Te", "4a", 0, 0.0987, 0.3692], ["Te", "4a", 0, 0.2296, 0.8082], ["Te", "4a", 0, 0.4367, 0.3427]], "relaxed_in": "r²SCAN+rVV10", "starting_structure": "a calculated one from the Alexandria database"}, "ground_state": {"method": "r²SCAN+rVV10", "program": "dft", "energy_above_hull_meV_per_atom": 76, "magnetic_order": "none"}, "notes_on_the_results": {"notes": ["The plasma frequency is 2.60 eV along a, 2.06 along c and 1.48 along b, with a root mean square of 2.10. On their own k-mesh, these sums have 0.49 states per eV and atom at the Fermi level.", "The resistivity times λ is 26.3 × 10⁻¹⁶ Ω m² along a, 41.2 along c and 79.3 along b, with a harmonic mean of 40.1.", "The remaining notes are on the crystal's structure and ground state.", "The crystal lies 76 meV per atom above another structure of this formula, one built by analogy with a form of AlSiTe₃, in space group P-31m."]}, "run_times": {"this_property": ["r²SCAN+rVV10 single point with band energies, 5 runs (10 atoms, 144 k-points): from 15 s (bands at 62 k-points) to 35 s (bands at 342 k-points) on 16 vCPUs (AMD EPYC), summing to 2.3 min.", "BoltzTraP2, band interpolation and Boltzmann transport, 3 runs (10 atoms, 4 bands): from 2 s (62 irreducible k-points) to 3 s (342 irreducible k-points) on 4 vCPUs (AMD EPYC), summing to 8 s.", "Together these used 38 vCPU-minutes."]}}